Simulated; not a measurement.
{"formula": "Ti2FeCoSb2", "space_group": "P-4m2", "property": "plasma frequency and Fermi velocity", "method": {"name": "r²SCAN", "program": "The DFT code and BoltzTraP2 26.3.1", "known_error": "In our tests on 28 metals, its plasma frequencies missed the measured ones by 13% in the median and were mostly too high, most of all in the magnets Fe and FeSn, at 1.7 and 2.6 times the measured."}, "notes": ["BoltzTraP2 interpolated the bands from 266 irreducible k-points. The sums over the Fermi surface are at 300 K, without spin–orbit coupling. The plasma frequency is Drude's, unscreened. All electrons are taken to have one mean free path λ, which isn't calculated. Correlations that make electrons heavier are left out.", "These are the figures of the magnetic order that is given, and can change much with that order.", "The remaining notes are on the crystal's structure and ground state.", "r²SCAN puts the magnetic metals Cr, Fe and Co too low in energy beside many of their compounds, so one that has been made can seem unstable, most of all where that element is among its competing phases.", "r²SCAN can give a metal moments that are too large, or that the real one lacks, and can choose the wrong order."], "structure": {"cell": {"a": 4.178, "c": 5.93}, "sites": [["Ti", "2g", 0, 0.5, 0.2562], ["Fe", "1a", 0, 0, 0], ["Co", "1c", 0.5, 0.5, 0.5], ["Sb", "2g", 0, 0.5, 0.7517]], "relaxed_in": "r²SCAN", "starting_structure": "a calculated one from the Open Quantum Materials Database"}, "values": {"plasma_frequency_eV": 1.78, "rms_fermi_velocity_1e5_m_per_s": 2.51, "resistivity_times_mean_free_path_1e-16_ohm_m2": 42.8, "lowest_plasma_frequency_eV": 0.21, "highest_plasma_frequency_eV": 2.17, "resistivity_times_mean_free_path_along_best_axis_1e-16_ohm_m2": 28.7, "resistivity_times_mean_free_path_along_worst_axis_1e-16_ohm_m2": null}, "ground_state": {"method": "r²SCAN", "program": "dft", "energy_above_hull_meV_per_atom": 28, "magnetic_order": "antiferromagnetic"}, "notes_on_the_results": {"notes": ["The plasma frequency is 2.17 eV in the ab plane and 0.21 along c, with a root mean square of 1.78. On their own k-mesh, these sums have 0.33 states per eV and atom at the Fermi level.", "The resistivity times λ is 28.7 × 10⁻¹⁶ Ω m² in the ab plane and 1700 along c, with a harmonic mean of 42.8. A product of over 999 isn't given as a value, since it is only rough, and the k-mesh's noise can make it far too low."]}, "run_times": {"this_property": ["r²SCAN single point with band energies, 5 runs (12 atoms, 432 k-points, spin-polarised): from 21 s (bands at 50 k-points) to 92 s (bands at 320 k-points) on 16 vCPUs (AMD EPYC), summing to 5.0 min.", "BoltzTraP2, band interpolation and Boltzmann transport, 3 runs (12 atoms, 8 bands): from 5 s (50 irreducible k-points) to 6 s (266 irreducible k-points) on 4 vCPUs (AMD EPYC), summing to 16 s.", "Together these used 81 vCPU-minutes."]}}